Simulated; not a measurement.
{"formula": "SrPdF4", "space_group": "Fddd", "property": "band gap", "method": {"name": "HSE06, without phonons or spin–orbit coupling, but for the values that name the coupling", "program": "dft", "known_error": "We have no test on such crystals, and in our tests on nine compounds of Pd, Pt or Ir without moments, none an oxide, fluoride or chloride, HSE06 missed the measured gap by 0.3 eV on average, either way."}, "notes": ["If this gap lies between the filled and the empty d levels of Pd, excitations within that shell can absorb light far below it.", "HSE06's band edges were sought on its k-mesh, at points where the ground state's bands lie at or near their edges, and where its own levels pointed to a narrower gap. So a place that symmetry doesn't fix is usually taken from those bands, and is only rough.", "Coordinates of k are in the reciprocal axes of the conventional cell."], "caution": "The crystal's structure or ground state is in some doubt; see the notes after the results.", "structure": {"origin_choice": 2, "cell": {"a": 7.092, "b": 8.965, "c": 11.418}, "sites": [["Sr", "8a", 0.125, 0.125, 0.125], ["Pd", "8b", 0.125, 0.125, 0.625], ["F", "32h", 0.0819, 0.3503, 0.9937]], "relaxed_in": "r²SCAN", "starting_structure": "a calculated one from the Alexandria database"}, "values": {"band_gap_eV": 3.34, "gap_type": "indirect", "valence_top_at": "zone-boundary point k = (0, 0, 1)", "conduction_bottom_at": "near k = (0, 0.67, 0)", "least_direct_gap_eV": 3.47, "least_direct_gap_at": "near k = (0, 0, 0.67)", "band_gap_with_spin_orbit_eV": 3.31}, "ground_state": {"method": "r²SCAN", "program": "dft", "energy_above_hull_meV_per_atom": 74, "band_gap_eV": 1.38, "magnetic_order": "none"}, "notes_on_the_results": {"notes": ["The gap with spin–orbit coupling is HSE06's, less the 0.03 eV that the coupling takes from the gap in r²SCAN on this structure.", "The remaining notes are on the crystal's structure and ground state.", "The crystal lies 74 meV per atom above another structure of this formula, one from the Materials Project in space group I4/mcm."]}, "run_times": {"this_property": ["HSE06 single point with band energies (12 atoms, 105 k-points, bands at 6 k-points): 25 s on 16 vCPUs (AMD EPYC).", "r²SCAN+SOC single point with band energies (12 atoms, 4×4×4 k-mesh, with a search for the band edges over many further k-points): 11 s on 16 vCPUs (AMD EPYC).", "Together these used 9.6 vCPU-minutes.", "Of these, the runs added for a study of the band edges with spin–orbit coupling (methods run: r²SCAN+SOC) used 2.9 vCPU-minutes.", "A calculation may also rest on runs that weren't added for it."]}}